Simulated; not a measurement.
{"formula": "Cu3PSe2S2", "space_group": "Pmn2_1", "property": "point defect", "of": {"defect": "Se on S's site"}, "method": {"name": "HSE06 supercell at one k-point, with the atoms held where r²SCAN left them after a search in PBEsol, and corrected for its size", "program": "VASP 6.6.1, with our DFT code for the band gap and the permittivities, and pydefect 0.10.1 for the correction"}, "notes": ["Charges from +2 to −2 were calculated, in a supercell of 64 atoms whose images lie 11.6 Å apart. There, at one mean-value k-point, away from Γ, VASP relaxed 16 defect structures with PBEsol, and then, with r²SCAN, the best at each charge that the defect held. A relaxation stops, often at its first step in the second functional, once it is predicted to gain under 4 meV more in the first or 8 meV in the second, and that gain is counted. One that runs out of steps may have up to 50 meV left. The size correction (after Kumagai and Oba) uses a static permittivity of 11.4 to 11.8 by axis.", "An electron that might trap itself beside it wasn't sought. Only the nearest neighbours are listed, so longer bonds may be left out.", "The remaining notes are on the crystal's structure and ground state.", "r²SCAN puts Cu's and Ag's filled d levels too high, so such a compound's gap is typically 0.6 to 1.1 eV too narrow, and can close."], "values": {"host_band_gap_eV": 1.57, "stable_charges": [0], "transition_levels": []}, "structure": {"cell": {"a": 7.371, "b": 6.509, "c": 6.238}, "sites": [["Cu", "2a", 0, 0.1721, 0], ["Cu", "4b", 0.2476, 0.3406, 0.4621], ["P", "2a", 0, 0.8188, 0.492], ["Se", "2a", 0, 0.1435, 0.6127], ["Se", "2a", 0, 0.8241, 0.1311], ["S", "4b", 0.2348, 0.6623, 0.6016]], "relaxed_in": "r²SCAN", "starting_structure": "a calculated one from the Materials Project"}, "ground_state": {"method": "r²SCAN", "program": "our DFT code", "energy_above_hull_meV_per_atom": 19, "magnetic_order": "none"}, "notes_on_the_results": {"notes": ["VASP then ran HSE06 on two of the defect's structures and on the perfect cell, with the atoms held. Those are the states that were stable in r²SCAN or might become so, and the hybrid hasn't tested any other charge. The valence-band top is the perfect cell's highest level, moved by r²SCAN's step from its k-point to the true top, and the gap of 1.6 eV is HSE06's by our DFT code.", "The defect is neutral at every Fermi level, with no level found in the gap. No positive state was found to be stable in the gap. No negative state was found to be stable in the gap (though the crossing (0/−2) lies only 0.27 eV inside the conduction band).", "Counting from the valence-band top, the study from r²SCAN's energies, in the same gap, has no level in the gap.", "At a charge of 0, it has 1 P at 2.26 Å and 3 Cu at 2.38 to 2.44 Å, where S had 1 P at 2.12 Å and 3 Cu at 2.25 to 2.32 Å."], "on_the_method": {"known_error": "This sort of defect wasn't checked systematically, but donors' levels deeper than 0.1 eV were 0.3 eV from measured ones on average, and anion vacancies' 0.5 eV."}}, "run_times": {"this_property": ["Our DFT code, r²SCAN single point (16 atoms, 36 k-points): 16 s on 4 vCPUs (Intel Xeon Platinum 8488C).", "Our DFT code, HSE06 single point with band energies (16 atoms, 54 k-points, bands at 3 k-points): 4.8 min on 16 vCPUs (Intel Xeon).", "Our DFT code, r²SCAN single point with band energies (16 atoms, 64 k-points, bands at 4 k-points): 5 s on 16 vCPUs (AMD EPYC).", "Our DFT code, r²SCAN DFPT Γ-point phonons, permittivity and Born charges with their ground state (16 atoms, 96 k-points, 504-point k-mesh for the density and further k-points of its own for the field's response): 4.5 min on 16 vCPUs (AMD EPYC).", "pydefect, finite-size charge corrections, 15 runs: 2 to 4 s each on 4 vCPUs, summing to 34 s.", "Its runs, timed or not, include those on the perfect crystal, and the semilocal search for the defect's structures."]}}